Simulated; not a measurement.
{"formula": "MgZnO2", "space_group": "Pmc2_1", "property": "a dopant's or impurity's charge states, levels and formation energy", "of": {"defect": "Sn on Mg's site"}, "series": ["Guests on Mg's site in MgZnO2 (Pmc2_1)", "Sn on Mg's site in different crystals"], "results": {"r²SCAN": {"method": {"name": "r²SCAN supercell at one k-point, searched from several starting structures in PBEsol, corrected for its size, and set against HSE06's band edges, with the energies of the states that are stable or nearly so from a larger supercell of 160 atoms", "program": "VASP 6.6.1 for the supercells and the alignment of the band edges, and our DFT code for the host's permittivities, gap in HSE06 and competing phases, with our own scripts for the search, the relaxations and the size correction", "known_error": "As it's run here, against 16 measured levels of s and p elements on a site (12 in Si or Ge), this method was 0.09 eV off on average, or 7% of the gap (34% at worst), where guessing mid-gap is 31% off. That passed our mark. It gave no value for 2 more. The tests of the method as it's run here weren't blind: the calculation, and our rules for which values count, were refined after results on those cases had been seen, though nothing was fitted to them. Formation energies were checked only for 8 interstitial 3d metals in Si, and were 0.43 eV (16%) from measured ones on average, and mostly too low.", "formation_energies": "They are VASP's, all lowered by 0.24 eV, which is our DFT code's difference from it on single points at a charge of +2, each with its own elements. That is because VASP's PAW files here are lighter. At a charge of 0 the shifted energy still lies about 0.11 eV below our DFT code's."}, "values": {"host_band_gap_in_HSE06_eV": 3.87, "stable_charges": [2, 1, 0], "further_charges_may_be_stable": true, "transition_levels": [{"charges": "+2/+1", "above_valence_band_eV": 2.71, "below_conduction_band_eV": 1.15}, {"charges": "+1/0", "above_valence_band_eV": 2.95, "below_conduction_band_eV": 0.91}], "formation_energy_with_fermi_level_at_valence_band_top_eV": {"+2": -4.34, "+1": -1.63, "0": 1.33}, "formation_energy_with_fermi_level_in_mid_gap_eV": -0.47, "growth_for_these_energies": {"favours_the_defect": "most", "chemical_potentials_from_elements_at_0_K_eV": {"Sn": 0.0, "Mg": -3.06}, "in_equilibrium_with": ["the phases into which the crystal would decompose, in its place", "elemental Sn", "solid ZnO from the Materials Project", "solid MgZnSnO₄ (structure from our own calculations)", "solid MgO from the Materials Project"]}, "unpaired_electrons": {"+2": 0, "+1": 1, "0": 0}}, "bader_charges": {"method": "Bader's partition of r²SCAN's density in our DFT code, on VASP's structures and spins, in units of e. They are usually much smaller than formal charges.", "by_the_cell's_charge": {"+2": {"guest": 2.4, "atom_that_it_replaces": 1.74, "nearest_neighbours": [{"element": "O", "count": 4, "mean_charge": -1.35, "in_the_perfect_crystal": -1.5}]}, "+1": {"guest": 2.01, "atom_that_it_replaces": 1.74, "nearest_neighbours": [{"element": "O", "count": 4, "mean_charge": -1.38, "in_the_perfect_crystal": -1.5}]}, "0": {"guest": 1.39, "atom_that_it_replaces": 1.74, "nearest_neighbours": [{"element": "O", "count": 3, "mean_charge": -1.4, "in_the_perfect_crystal": -1.5}]}}}, "second_code": {"method": "Our DFT code repeated the stable states in r²SCAN as single points on VASP's structures and spins, with its own PAW files and its own energies of the elements. It then searched each for a lower electronic state, with the spin free and the atoms held. The structures, the band edges, any change in a larger supercell and any hydrogen-like estimate are taken from the first calculation, so those aren't checked.", "levels_above_valence_band": {"(+2/+1)": {"VASP_eV": 2.71, "dft_eV": 2.78, "difference_as_percent_of_the_gap": 1.8}, "(+1/0)": {"VASP_eV": 2.95, "dft_eV": 3.0, "difference_as_percent_of_the_gap": 1.2}}, "formation_energy_from_the_elements_in_mid_gap": {"VASP_eV": 2.83, "dft_eV": 2.59, "difference_as_percent": -8.4}, "search_by_charge": {"+2": "It found no state more than 0.05 eV lower.", "+1": "It found no state more than 0.05 eV lower.", "0": "It found no state more than 0.05 eV lower."}}, "g0w0": {"method": "Our DFT code ran G₀W₀ from r²SCAN, without spin–orbit coupling, on the host's own cell, with a k-mesh of 4×3×3, and on the defect's closed shells, with the supercell's 64 sites and one k-point. A closed shell's quasiparticle gives the level with the atoms held, and our own code corrects that for the cell's size, taking its charge as a point. VASP's energy of the relaxation that follows is added where an electron leaves, and subtracted where one arrives. A level that takes several electrons at once is the mean of its steps. These levels weren't converged in the cell's size or checked against measurements, and a d or f level can depend strongly on the functional from which G₀W₀ starts.", "host's_gap_eV": 4.8, "levels": {"(+2/+1)": {"r²SCAN's_level_as_percent_of_HSE06's_gap": 70, "G₀W₀'s_level_above_its_valence_band_eV": 3.27, "as_percent_of_its_gap": 68, "steps": [{"from_charge": 2, "to_charge": 1, "G₀W₀'s_level_with_the_atoms_held_eV": 3.83, "r²SCAN's_relaxation_energy_eV": 0.58, "change_in_a_larger_supercell_eV": 0.02}]}, "(+1/0)": {"r²SCAN's_level_as_percent_of_HSE06's_gap": 76, "G₀W₀'s_level_above_its_valence_band_eV": 3.43, "as_percent_of_its_gap": 71, "steps": [{"from_charge": 0, "to_charge": 1, "G₀W₀'s_level_with_the_atoms_held_eV": 2.12, "r²SCAN's_relaxation_energy_eV": 1.2, "change_in_a_larger_supercell_eV": 0.1}]}}}}, "HSE06": {"method": {"name": "HSE06 supercell at one k-point, with the atoms relaxed from where r²SCAN left them after a search in PBEsol, and corrected for its size, with r²SCAN's changes of energy in a larger supercell of 160 atoms", "program": "Our DFT code, after the semilocal runs in VASP 6.6.1, with our own scripts for the search, the relaxations and the size correction", "known_error": "As it's run here, against 18 measured levels of s and p elements on a site (13 in Si or Ge), this method was 0.08 eV off on average, or 9% of the gap (36% at worst), and mostly too high, where guessing mid-gap is 32% off. That passed our mark. The tests of the method as it's run here weren't blind: the calculation, and our rules for which values count, were refined after results on those cases had been seen, though nothing was fitted to them."}, "values": {"host_band_gap_eV": 3.87, "stable_charges": [2, 1, 0], "further_charges_may_be_stable": true, "transition_levels": [{"charges": "+2/+1", "above_valence_band_eV": 2.88, "below_conduction_band_eV": 0.98}, {"charges": "+1/0", "above_valence_band_eV": 3.01, "below_conduction_band_eV": 0.86}], "capture_of_a_carrier": {"charge_before": 1, "captures": "hole", "zero_phonon_line_eV": 2.88, "relaxation_energy_eV": 0.9, "mean_phonon_energy_meV": 70, "huang_rhys_factor": 12.9, "classical_barrier_to_nonradiative_capture_eV": 1.08, "emission_peak_if_radiative_eV": 1.98, "emission_width_at_300_K_eV": 0.63}}}, "DD-RSH-CAM": {"method": {"name": "DD-RSH-CAM supercell at one k-point, with the atoms relaxed from where r²SCAN left them after a search in PBEsol, and corrected for its size, with r²SCAN's changes of energy in a larger supercell of 160 atoms", "program": "Our DFT code, after the semilocal runs in VASP 6.6.1, with our own scripts for the search, the relaxations and the size correction", "known_error": "As it's run here, against 16 measured levels of s and p elements on a site (13 in Si or Ge), this method was 0.10 eV off on average, or 10% of the gap (42% at worst), and mostly too high, where guessing mid-gap is 31% off. That passed our mark. It gave no value for 2 more. The tests of the method as it's run here weren't blind: the calculation, and our rules for which values count, were refined after results on those cases had been seen, though nothing was fitted to them."}, "values": {"host_band_gap_eV": 5.73, "stable_charges": [2, 1, 0], "further_charges_may_be_stable": true, "transition_levels": [{"charges": "+2/+1", "above_valence_band_eV": 4.34, "below_conduction_band_eV": 1.4}, {"charges": "+1/0", "above_valence_band_eV": 4.39, "below_conduction_band_eV": 1.35}], "capture_of_a_carrier": {"charge_before": 1, "captures": "hole", "zero_phonon_line_eV": 4.34, "relaxation_energy_eV": 0.94, "mean_phonon_energy_meV": 74, "huang_rhys_factor": 12.8, "classical_barrier_to_nonradiative_capture_eV": 3.05, "emission_peak_if_radiative_eV": 3.39, "emission_width_at_300_K_eV": 0.66}}}}, "formation_energy_from_the_elements_in_mid_gap": {"about": "The guest comes from its element at 0 K, and any atom that it replaces returns to its own, so no compound limits their chemical potentials. The Fermi level is in the middle of HSE06's gap, and each method has its own lowest charge there. The elements have r²SCAN's structures and magnetic orders in each method, but for weak moments and moves worth under 0.05 eV, and any change that r²SCAN found in a larger supercell is added in each. Unless it's noted otherwise, the r²SCAN and rev-vdW-DF2 values are VASP's, shifted by our DFT code's difference from it on single points in r²SCAN. The HSE06 value comes from the same code and supercells as its levels, with no dispersion forces. The rev-vdW-DF2 value comes from single points in VASP on r²SCAN's structures and spins, at each charge within 0.5 eV of the lowest in r²SCAN. HSE06's and rev-vdW-DF2's formation energies haven't been checked against measurements. The shift of VASP's values is 0.24 eV downwards.", "r²SCAN": {"program": "VASP, shifted towards our DFT code", "charge": 2, "energy_eV": 2.59}, "HSE06": {"program": "our DFT code", "charge": 2, "energy_eV": 2.58, "by_charge_with_fermi_level_at_valence_band_top_eV": {"+2": -1.29, "+1": 1.59, "0": 4.6}}, "rev-vdW-DF2": {"program": "VASP, shifted towards our DFT code", "charge": 2, "energy_eV": 2.6}, "agreement": {"on_the_sign": "they agree", "spread_eV": 0.02, "spread_as_percent_of_the_mean_size": 1}}, "explaining_quantities": {"about": "These are for the first supercell, and the charges that came out stable, except those whose energy is only an estimate. Each functional relaxes from the last one's structure, and stops once it's predicted to gain under 8 meV more (16 in r²SCAN, after its first step), so distances may be a few hundredths of an Å off its own minimum, or still the last one's. One k-point can split bonds that should be equal, by as much as 6% for a soft centre in a narrow gap, and so a splitting of that size doesn't show a real distortion. A guest's move off its site may be false too. Orbitals are Kohn–Sham ones at the supercell's one k-point, which misses the band edges, and count from that functional's own valence-band top with no correction for the cell's charge, so they aren't transition levels. The nearest atoms needn't all be bonded.", "host_band_edges_on_r²SCAN's_structure_with_the_mean_potentials_aligned": {"r²SCAN": {"valence_band_top_eV": 0.0, "conduction_band_bottom_eV": 2.66}, "HSE06": {"valence_band_top_eV": -0.92, "conduction_band_bottom_eV": 2.95}}, "host_static_permittivity_in_r²SCAN_principal_values": [6.5, 6.9, 7.7], "r²SCAN": {"moments_and_shares": "within VASP's atomic spheres", "nearest_atoms_of_the_replaced_atom_Å": {"O": [1.96, 1.96, 1.97, 1.97]}, "by_charge": {"+2": {"no_atom_moved_in_this_functional": true, "nearest_atoms_Å": {"O": [1.97, 1.97, 1.97, 1.99]}, "guest_off_its_site_Å": 0.06, "largest_move_of_a_host_atom_Å": 0.13, "the_cell's_moment_μB": 0, "highest_filled_orbital": {"eV": -0.18, "percent_on_the_guest": 0}, "lowest_empty_orbital": {"eV": 2.69, "percent_on_the_guest": 20}}, "+1": {"no_atom_moved_in_this_functional": true, "nearest_atoms_Å": {"O": [2.04, 2.05, 2.06, 2.07]}, "guest_off_its_site_Å": 0.02, "largest_move_of_a_host_atom_Å": 0.11, "the_cell's_moment_μB": 1, "moment_on_the_guest_μB": 0.16, "highest_filled_orbital": {"eV": 2.3, "percent_on_the_guest": 26}, "lowest_empty_orbital": {"eV": 2.74, "percent_on_the_guest": 20}}, "0": {"nearest_atoms_Å": {"O": [2.13, 2.13, 2.14, 2.64]}, "guest_off_its_site_Å": 0.15, "largest_move_of_a_host_atom_Å": 0.81, "the_cell's_moment_μB": 0, "highest_filled_orbital": {"eV": 1.49, "percent_on_the_guest": 29}, "lowest_empty_orbital": {"eV": 3.63, "percent_on_the_guest": 7}}}}, "HSE06": {"moments_and_shares": "Hirshfeld's and Voronoi's, in our DFT code", "nearest_atoms_of_the_replaced_atom_Å": {"O": [1.96, 1.96, 1.97, 1.98]}, "by_charge": {"+2": {"nearest_atoms_Å": {"O": [1.96, 1.96, 1.96, 1.97]}, "guest_off_its_site_Å": 0.04, "largest_move_of_a_host_atom_Å": 0.12, "the_cell's_moment_μB": 0, "highest_filled_orbital": {"eV": -0.18, "percent_on_the_guest": 0}, "lowest_empty_orbital": {"eV": 4.0, "percent_on_the_guest": 15}}, "+1": {"nearest_atoms_Å": {"O": [2.04, 2.04, 2.05, 2.07]}, "guest_off_its_site_Å": 0.01, "largest_move_of_a_host_atom_Å": 0.1, "the_cell's_moment_μB": 1, "moment_on_the_guest_μB": 0.26, "highest_filled_orbital": {"eV": 2.95, "percent_on_the_guest": 25}, "lowest_empty_orbital": {"eV": 3.98, "percent_on_the_guest": 17}}, "0": {"nearest_atoms_Å": {"O": [2.11, 2.11, 2.11, 2.68]}, "guest_off_its_site_Å": 0.15, "largest_move_of_a_host_atom_Å": 0.85, "the_cell's_moment_μB": 0, "highest_filled_orbital": {"eV": 1.97, "percent_on_the_guest": 31}, "lowest_empty_orbital": {"eV": 4.85, "percent_on_the_guest": 4}}}}, "DD-RSH-CAM": {"moments_and_shares": "Hirshfeld's and Voronoi's, in our DFT code", "nearest_atoms_of_the_replaced_atom_Å": {"O": [1.96, 1.96, 1.96, 1.97]}, "by_charge": {"+2": {"nearest_atoms_Å": {"O": [1.94, 1.94, 1.94, 1.96]}, "guest_off_its_site_Å": 0.04, "largest_move_of_a_host_atom_Å": 0.12, "the_cell's_moment_μB": 0, "highest_filled_orbital": {"eV": -0.23, "percent_on_the_guest": 0}, "lowest_empty_orbital": {"eV": 5.93, "percent_on_the_guest": 13}}, "+1": {"nearest_atoms_Å": {"O": [2.02, 2.02, 2.02, 2.05]}, "guest_off_its_site_Å": 0.01, "largest_move_of_a_host_atom_Å": 0.09, "the_cell's_moment_μB": 1, "moment_on_the_guest_μB": 0.25, "highest_filled_orbital": {"eV": 3.82, "percent_on_the_guest": 26}, "lowest_empty_orbital": {"eV": 5.95, "percent_on_the_guest": 14}}, "0": {"nearest_atoms_Å": {"O": [2.09, 2.09, 2.09, 2.79]}, "guest_off_its_site_Å": 0.09, "largest_move_of_a_host_atom_Å": 0.91, "the_cell's_moment_μB": 0, "highest_filled_orbital": {"eV": 2.49, "percent_on_the_guest": 36}, "lowest_empty_orbital": {"eV": 6.71, "percent_on_the_guest": 4}}}}}, "structure": {"host": {"relaxed_in": "r²SCAN", "relaxed_by": "our DFT code", "cell": {"a": 3.265, "b": 5.614, "c": 5.153}, "sites": [["Mg", "2a", 0, 0.1706, 0], ["Zn", "2b", 0.5, 0.333, 0.5002], ["O", "2a", 0, 0.1638, 0.6163], ["O", "2b", 0.5, 0.3324, 0.1146]], "starting_structure": "an ordered model of a disordered alloy, made by putting other elements into a structure from the Materials Project or the Crystallography Open Database and relaxing it with the learned potential PET-OMat"}, "defect_in_r²SCAN": {"supercell_vectors_Å": [[-6.529, 5.614, 5.153], [-6.529, 5.614, -5.153], [-6.529, -5.614, 5.153]], "the_16_nearest_atoms_from_the_guest_by_charge_Å": {"+2": [["O", -1.64, 0.93, 0.54], ["O", 1.64, 0.93, 0.54], ["O", 0.0, -1.89, 0.57], ["O", 0.0, -0.03, -1.99], ["O", 0.0, -0.02, 3.0], ["Mg", 0.0, -1.95, 2.6], ["Zn", 1.68, 0.96, 2.63], ["Zn", -1.68, 0.96, 2.63], ["Mg", 0.0, -1.94, -2.7], ["Mg", -3.33, 0.01, -0.06], ["Mg", 3.33, 0.01, -0.06], ["Zn", 1.7, 0.97, -2.7], ["Zn", -1.7, 0.97, -2.7], ["Zn", 1.65, 2.91, -0.08], ["Zn", -1.65, 2.91, -0.08], ["Zn", 1.72, -2.88, -0.08]], "+1": [["O", 1.69, 0.96, 0.62], ["O", -1.7, 0.96, 0.62], ["O", 0.0, -1.95, 0.66], ["O", 0.0, -0.04, -2.07], ["O", 0.0, -0.03, 3.14], ["Zn", 1.69, 0.95, -2.64], ["Zn", -1.69, 0.95, -2.64], ["Zn", 1.66, 0.94, 2.67], ["Zn", -1.66, 0.94, 2.67], ["Mg", 0.0, -1.94, 2.66], ["Mg", 0.0, -1.96, -2.65], ["Zn", 1.64, 2.88, -0.02], ["Zn", -1.65, 2.88, -0.02], ["Mg", 3.32, 0.0, -0.01], ["Mg", -3.32, 0.0, -0.01], ["Zn", 1.69, -2.86, -0.02]], "0": [["O", -1.68, 0.98, 0.88], ["O", 1.68, 0.98, 0.88], ["O", 0.0, -1.92, 0.94], ["O", 0.0, -0.02, -2.64], ["Zn", 1.68, 0.98, -2.54], ["Zn", -1.69, 0.97, -2.55], ["Zn", 1.63, -2.81, 0.16], ["Zn", -1.63, -2.81, 0.16], ["Mg", 0.0, -1.97, -2.6], ["Mg", -3.27, 0.04, 0.16], ["Mg", 3.27, 0.04, 0.16], ["Zn", 1.64, 2.84, 0.16], ["Zn", -1.64, 2.83, 0.16], ["Zn", 1.62, 0.95, 2.89], ["Zn", -1.62, 0.95, 2.89], ["O", 0.0, 0.01, 3.46]]}}}, "notes": {"on all the methods": ["Charges from +2 to 0 were calculated, in a supercell of 64 atoms whose images lie 10.0 Å apart. There, at one mean-value k-point, away from Γ, VASP relaxed 28 defect structures with PBEsol, and then, with r²SCAN, the best at each charge that the defect held. A relaxation stops, often at its first step in the second functional, once it is predicted to gain under 4 meV more in the first or 8 meV in the second (16 after its first step), and that gain is counted. One that runs out of steps may have up to 50 meV left. The size correction (after Kumagai and Oba) uses a static permittivity of 6.5 to 7.7 by axis. Of the structures in PBEsol, 12 began from random distortions, at charges of +2, +1 and 0. Where PBEsol left other forms near the best there, the lowest few were relaxed in r²SCAN too. Last, three in PBEsol began from the best structure of a nearby charge. That stage found no clearly lower state that is counted.", "No run was made at a negative charge, since the search stops where PBEsol shows no level of the defect's own for more electrons, so such a state isn't ruled out.", "Only the nearest neighbours are listed, so longer bonds may be left out.", "Every value leaves out spin–orbit coupling, which in r²SCAN hardly changes the host's gap.", "The host was relaxed with its symmetry kept. On a coarser k-mesh that both codes took, VASP's gap with the supercell's PAW files differs from our DFT code's in HSE06 by −0.040 eV (−1.0%), and in DD-RSH-CAM by −0.059 eV (−1.0%). The conduction-band bottom is set by our DFT code's gap, so depths below it from VASP's cells would change by as much against VASP's own.", "DD-RSH-CAM's share of exact exchange comes from the electronic permittivity in r²SCAN, and wasn't made self-consistent. Fitted to the screening in the random-phase approximation on r²SCAN's bands, its inverse range is 1.39 Å⁻¹.", "The search can still miss a lower structure. In 91 settled defects of a random sample, twelve further random starting structures at each charge that they held lowered the least energy at some Fermi level by over 0.1 eV in 11, in r²SCAN's first supercell. The median of those falls was 0.4 eV (17% of the gap), and the largest 1.9 eV. Counting unstable charges too, 27 of 424 states fell by over 0.1 eV. This record's values include no such further random structures.", "To scale any error here, 0.1 eV is 2.6% of this crystal's gap in HSE06. The tests and other runs of ours that the methods' notes cite mostly used earlier builds of the programs."], "on r²SCAN": ["Aligned by the mean electrostatic potential, HSE06's valence-band top lies 0.92 eV below r²SCAN's, and its conduction-band bottom 0.29 eV above r²SCAN's, whose gap is 2.66 eV with the supercell's settings. Unless it is said below, a deep level stays put while those edges move, so its depth changes by that edge's shift.", "With r²SCAN, VASP also relaxed the states that are stable or nearly so in a larger supercell, of 160 atoms whose images lie 13.1 Å apart, and corrected them likewise. That changed their energies by −0.06 eV at +2, −0.04 eV at +1 and +0.06 eV at 0. The results include those changes, while the structures and the relaxation that follows a capture are the first cell's. Any other charge takes the change of the nearest one that was repeated. Counting from the valence-band top, the first cell alone gave (+2/+1) at 2.70 eV; (+1/0) at 2.85 eV. A still larger cell might move (+1/0) by up to as much again, either way.", "At a charge of +2, it has 4 O at 1.97 to 1.99 Å, where Mg had 4 O at 1.97 Å. At a charge of +1, with one unpaired electron and 72% of the atoms' spin on one Sn and four O, it has 4 O at 2.04 to 2.07 Å, where Mg had 4 O at 1.97 Å. At a charge of 0, it has 3 O at 2.13 Å, where Mg had 4 O at 1.97 Å (of which 1 O is now 2.64 Å away), and one O atom has moved 0.8 Å away from the defect's site.", "These energies put the crystal 51 meV per atom above its competing phases of other formulas, so it is taken as level with them, which narrows the chemical potentials' range or fixes them.", "The atoms then move, by 1.2 amu^½ Å in mass-weighted distance, and give 0.71 eV to phonons, so the emission peaks at 2.00 eV. Of that relaxation, 0.32 eV is the correction for the cell's size, mostly for the ions' polarisation beyond it. The motion and its forces are only those within the cell. By the forces that set off that motion, the phonons' mean energy is 68 meV, and so the Huang–Rhys factor is 10. That makes the band 0.52 eV wide at half its height in the cold, and 0.56 eV at 300 K. The two states' parabolas cross 1.4 eV up, which is the classical barrier to capture without light. Any error in HSE06's gap passes into these energies. Stiff modes rule the phonons' mean energy, so the Huang–Rhys factor is a lower bound. In our tests of an earlier version of this method in GaN, emission peaks were 0.15 to 0.9 eV too low, or 4 to 26% of its gap.", "O₂ is taken as no richer than at 1000 K and 1 bar, and all else is at 0 K. With the Fermi level less than 2.17 eV above the valence-band top its energy is below zero, so it would form until it had pushed the Fermi level back. No growth is in equilibrium with so unstable a crystal. ", "The size correction reaches 1.7 eV in the first supercell, so the energy at a charge of +2 is less sure. HSE06 often makes so wide a gap too narrow, by a few tenths of an eV or, in the widest, by over 2 eV, so levels may lie further from one edge or both than is given, and one just inside the true gap may be missed. The edges' error also passes into the formation energies of charged states, and of those with a shallow or localised carrier.", "The chemical potentials rest on energies at 0 K in r²SCAN, by our DFT code, of the elements, the host and any competing phases, each relaxed within its symmetry and searched for lower magnetic states in small cells. Those phases were picked from lists of known and predicted crystals by earlier calculations and learned potentials' estimates, so one may have been missed. Unmeasured cells that seem to be only the host with a little of the guest weren't counted.", "The potentials depend on a compound of which our lists have no measured structure. If it isn't really so stable, the defect would usually cost less."], "on HSE06": ["Our DFT code then relaxed the perfect cell and three of the defect's structures in HSE06, on the same lattice. The perfect cell's atoms moved by up to 0.01 Å, which gained 0.01 eV, and the defect's structures were given the same moves beforehand. The valence-band top and the gap of 3.87 eV are HSE06's by our DFT code for the crystal's own cell, whose atoms were relaxed likewise, but on a k-mesh and with its symmetry kept. That hardly changed the gap.", "At each structure's end our DFT code searched for a lower electronic state, with the net spin free. The atoms were held in that search, so it can miss a state that is lower only once they have moved. For the states that count it found none more than 0.03 eV lower.", "With r²SCAN, VASP also relaxed the states that are stable or nearly so in a larger supercell, of 160 atoms whose images lie 13.1 Å apart, and corrected them likewise. That changed their energies by −0.06 eV at +2, −0.04 eV at +1 and +0.06 eV at 0. HSE06 wasn't run in that cell, and its energies at those charges are given the same changes. A still larger cell might move a level by up to as much again, either way. Any other charge takes the change of the nearest one that was repeated.", "As the Fermi level rises through the gap, the defect's charge goes from +2 to +1, then 0. (+2/+1) lies 2.88 eV above the valence-band top and 0.98 eV below the conduction-band bottom. (+1/0) lies 3.01 eV above the valence-band top and 0.86 eV below the conduction-band bottom. No negative state was found to be stable in the gap.", "At a charge of +2, it has 4 O at 1.96 Å, where Mg had 4 O at 1.97 Å. At a charge of +1, with one unpaired electron, it has 4 O at 2.04 to 2.07 Å, where Mg had 4 O at 1.97 Å. At a charge of 0, it has 3 O at 2.11 Å, where Mg had 4 O at 1.97 Å (of which 1 O is now 2.68 Å away), and one O atom has moved 0.8 Å away from the defect's site.", "The defect's own relaxation in HSE06 gained 0.02 eV at +2, 0.00 eV at +1 and 0.03 eV at 0.", "At a charge of +1 the defect can capture a hole from the valence-band top, which frees 2.88 eV. The atoms then move, by 1.3 amu^½ Å in mass-weighted distance, and give 0.90 eV to phonons, so the emission peaks at 1.98 eV. Of that relaxation, 0.36 eV is the correction for the cell's size, mostly for the ions' polarisation beyond it. The motion and its forces are only those within the cell. By the forces that set off that motion, the phonons' mean energy is 70 meV, and so the Huang–Rhys factor is 13. That makes the band 0.59 eV wide at half its height in the cold, and 0.63 eV at 300 K. The two states' parabolas cross 1.1 eV up, which is the classical barrier to capture without light. Any error in HSE06's gap passes into these energies. Stiff modes rule the phonons' mean energy, so the Huang–Rhys factor is a lower bound. This hybrid's light, as it's calculated here, wasn't checked against measurement.", "The charge +1 is stable by only 0.06 eV, which is within this method's error, so it may not be stable at all. HSE06 often makes so wide a gap too narrow, by a few tenths of an eV or, in the widest, by over 2 eV, so levels may lie further from one edge or both than is given, and one just inside the true gap may be missed."], "on DD-RSH-CAM": ["Our DFT code then relaxed the perfect cell and three of the defect's structures in DD-RSH-CAM, on the same lattice. The perfect cell's atoms moved by up to 0.01 Å, which gained 0.01 eV, and the defect's structures were given the same moves beforehand. The valence-band top and the gap of 5.73 eV are DD-RSH-CAM's by our DFT code for the crystal's own cell, whose atoms were relaxed likewise, but on a k-mesh and with its symmetry kept. That widened the gap by 0.01 eV. DD-RSH-CAM's share of exact exchange falls from 100% at short range to 30% at long range, which is the inverse of the crystal's electronic permittivity, and is half way between at 0.3 Å.", "At each structure's end our DFT code searched for a lower electronic state, with the net spin free. The atoms were held in that search, so it can miss a state that is lower only once they have moved. For the states that count it found none more than 0.03 eV lower.", "With r²SCAN, VASP also relaxed the states that are stable or nearly so in a larger supercell, of 160 atoms whose images lie 13.1 Å apart, and corrected them likewise. That changed their energies by −0.06 eV at +2, −0.04 eV at +1 and +0.06 eV at 0. DD-RSH-CAM wasn't run in that cell, and its energies at those charges are given the same changes. A still larger cell might move a level by up to as much again, either way. Any other charge takes the change of the nearest one that was repeated.", "As the Fermi level rises through the gap, the defect's charge goes from +2 to +1, then 0. (+2/+1) lies 4.34 eV above the valence-band top and 1.40 eV below the conduction-band bottom. (+1/0) lies 4.39 eV above the valence-band top and 1.35 eV below the conduction-band bottom. No negative state was found to be stable in the gap.", "That puts (+2/+1) 1.15 eV and (+1/0) 0.91 eV below HSE06's conduction-band bottom.", "At a charge of +2, it has 4 O at 1.95 Å, where Mg had 4 O at 1.97 Å. At a charge of +1, with one unpaired electron and 66% of the atoms' spin on one Sn and four O, it has 4 O at 2.02 to 2.05 Å, where Mg had 4 O at 1.97 Å. At a charge of 0, it has 3 O at 2.09 Å, where Mg had 4 O at 1.97 Å (of which 1 O is now 2.79 Å away), and one O atom has moved 0.9 Å away from the defect's site.", "The defect's own relaxation in DD-RSH-CAM gained 0.05 eV at +2, 0.01 eV at +1 and 0.08 eV at 0.", "At a charge of +1 the defect can capture a hole from the valence-band top, which frees 4.34 eV. The atoms then move, by 1.3 amu^½ Å in mass-weighted distance, and give 0.94 eV to phonons, so the emission peaks at 3.39 eV. Of that relaxation, 0.38 eV is the correction for the cell's size, mostly for the ions' polarisation beyond it. The motion and its forces are only those within the cell. By the forces that set off that motion, the phonons' mean energy is 74 meV, and so the Huang–Rhys factor is 13. That makes the band 0.62 eV wide at half its height in the cold, and 0.66 eV at 300 K. The two states' parabolas cross 3.0 eV up, which is the classical barrier to capture without light. Any error in DD-RSH-CAM's gap passes into these energies. Stiff modes rule the phonons' mean energy, so the Huang–Rhys factor is a lower bound. This hybrid's light, as it's calculated here, wasn't checked against measurement.", "The charge +1 is stable by only 0.02 eV, which is within this method's error, so it may not be stable at all. In our tests on oxides of Zn, Cd or main-group metals, DD-RSH-CAM's gap was usually wider than the measured one, in nine of them by 0.7 eV on average. So this gap may be too wide, and levels may lie nearer one edge or both than is given."]}, "run_times": ["HSE06 single point, with a search for lower states, in our DFT code, 2 runs (64 atoms): 102 to 159 s each on 8 vCPUs (AMD EPYC, Intel Xeon).", "HSE06 relaxation, with a search for lower states, in our DFT code, 4 runs (64 atoms): 133 to 829 s each on 8 vCPUs (AMD EPYC, Intel Xeon).", "HSE06 band edges of the host in our DFT code (8 atoms): 12 s on 16 vCPUs (AMD EPYC).", "HSE06 relaxation of the host's own cell in our DFT code (8 atoms): 16 s on 8 vCPUs (AMD EPYC).", "HSE06 band edges of the host in our DFT code (8 atoms): 24 s on 8 vCPUs (AMD EPYC).", "DD-RSH-CAM single point, with a search for lower states, in our DFT code, 2 runs (64 atoms): 240 to 415 s each on 8 vCPUs (AMD EPYC, Intel Xeon).", "DD-RSH-CAM relaxation, with a search for lower states, in our DFT code, 4 runs (64 atoms): 191 to 777 s each on 8 vCPUs (AMD EPYC, Intel Xeon).", "DD-RSH-CAM band edges of the host in our DFT code (8 atoms): 14 s on 16 vCPUs (AMD EPYC).", "DD-RSH-CAM relaxation of the host's own cell in our DFT code (8 atoms): 81 s on 8 vCPUs (Intel Xeon).", "DD-RSH-CAM band edges of the host in our DFT code (8 atoms): 54 s on 8 vCPUs (Intel Xeon).", "HSE06 single point of a reference in our DFT code, 2 runs (2 atoms): 22 to 24 s each on 8 vCPUs (AMD EPYC).", "r²SCAN single point, with a search for lower states, in our DFT code, 4 runs (64 atoms): 29 to 121 s each on 8 vCPUs (AMD EPYC, Intel Xeon).", "r²SCAN single point of a reference in our DFT code, 2 runs (2 atoms): 3 to 4 s each on 8 vCPUs (AMD EPYC).", "G₀W₀ of the host in our DFT code (8 atoms): 10 s on 16 vCPUs (AMD EPYC).", "G₀W₀ of a doped supercell in our DFT code, 2 runs (64 atoms): 101 to 103 s each on 16 vCPUs (AMD EPYC, Intel Xeon)."]}